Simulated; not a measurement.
{"formula": "Sr2Ge", "space_group": "Fm-3m", "property": "infrared spectrum", "method": {"name": "r²SCAN, from the harmonic vibrations at Γ and the Born charges", "program": "dft", "known_error": "In our tests of r²SCAN on 200 measured infrared and Raman lines of 41 crystals, half of the frequencies were within 1.6% and nine in ten within 7%, soft ones worst, but no intensity was compared with a measurement."}, "notes": ["By symmetry, the optical modes are T2g, seen in Raman spectra alone; and T1u, seen in infrared spectra alone.", "Only a few kinds of bond are examined in naming a mode's motion, so it may also stretch others.", "The lines are at their harmonic, transverse frequencies. Stability away from Γ wasn't calculated. Intensities are areas, averaged over directions and for a mole of the formula as it's written. A relative one has the largest as 100, and is null where symmetry forbids the line. Only the main shares of the kinetic energy are given."], "structure": {"cell": {"a": 7.646}, "sites": [["Sr", "8c", 0.25, 0.25, 0.25], ["Ge", "4a", 0, 0, 0]], "relaxed_in": "r²SCAN", "starting_structure": "a calculated one from the Alexandria database"}, "values": {"infrared_active_lines": 1, "strongest_line_cm-1": 124, "its_intensity_km_per_mol": 678, "total_intensity_km_per_mol": 678, "highest_polar_longitudinal_frequency_cm-1": 162, "lines": [{"frequency_cm-1": 121, "symmetry": "T2g", "relative_intensity": null, "raman_active": true, "kinetic_energy": "Sr 100%"}, {"frequency_cm-1": 124, "symmetry": "T1u", "relative_intensity": 100, "raman_active": false, "kinetic_energy": "Ge 71%, Sr 29%", "motion": "stretches Sr–Ge"}]}, "ground_state": {"method": "r²SCAN", "program": "dft", "energy_above_hull_meV_per_atom": 7, "magnetic_order": "none"}, "notes_on_the_results": {"notes": ["The Born charges, as means over directions and each element's atoms, are 1.73 for Sr and −3.45 for Ge. A flat surface's strongest phonon polariton, at which the permittivity is −1, lies at 158 cm⁻¹.", "The remaining notes are on the crystal's structure and ground state.", "The crystal lies 7 meV per atom above another structure of this formula, a measured one (COD 1520914) in space group Pnma.", "At its size, the gap in r²SCAN is typically 20 to 40% too narrow, by our tests, and can be under half the real one."]}, "run_times": {"this_property": ["r²SCAN DFPT Γ-point phonons, permittivity and Born charges with their ground state (3 atoms, 7×7×7 k-mesh, further k-points of its own for the field's response): 58 s on 4 vCPUs (Intel Xeon)."]}}